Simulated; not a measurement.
{"formula": "Ca7HfN6", "space_group": "Ibam", "property": "refractive index and optical absorption", "method": {"name": "r²SCAN by independent particles, moved to HSE06's gap, without excitons, local fields, phonons or spin–orbit coupling", "program": "dft", "known_error": "In our tests on 54 crystals with direct gaps over 1.2 eV, it missed the refractive index measured below the gap by 3% on average, while Abbe numbers were about a quarter too high, and absorption near the edge was often only half the measured."}, "notes": ["The onsets share the error of HSE06's gap. In our tests on 150 semiconductors to which it gave 1 to 4 eV, HSE06 missed the measured gap by 0.3 eV on average, and was up to about 1 eV too narrow in ionic ones.", "The remaining notes are on the crystal's structure and ground state.", "The gap in r²SCAN is typically 20 to 30% too narrow, by our tests."], "structure": {"cell": {"a": 6.349, "b": 11.692, "c": 12.944}, "sites": [["Ca", "4a", 0, 0, 0.25], ["Ca", "8j", 0.2185, 0.0428, 0], ["Ca", "16k", 0.1148, 0.2727, 0.1219], ["Hf", "4b", 0.5, 0, 0.25], ["N", "8j", 0.1196, 0.8429, 0], ["N", "16k", 0.1979, 0.3923, 0.3283]], "relaxed_in": "r²SCAN", "starting_structure": "a calculated one from the Materials Project"}, "values": {"refractive_index_at_long_wavelengths": 2.32, "electronic_permittivity": 5.39, "refractive_index_at_589_nm": 2.49, "refractive_index_at_589_nm_by_polarisation": {"along a": 2.52, "along b": 2.49, "along c": 2.47}, "birefringence_at_long_wavelengths": 0.044, "birefringence_at_589_nm": 0.046, "abbe_number": null, "onset_of_direct_absorption_at_1_per_μm_eV": 2.55, "onset_above_band_gap_eV": 0.48, "onset_of_direct_absorption_at_10_per_μm_eV": 3.36, "direct_absorption_at_589_nm_per_μm": 0, "efficiency_of_an_ideal_solar_cell_0.5_μm_thick_by_direct_absorption_percent": 9.6}, "ground_state": {"method": "r²SCAN", "program": "dft", "energy_above_hull_meV_per_atom": 53, "magnetic_order": "none"}, "notes_on_the_results": {"notes": ["Every transition is moved up by 0.53 eV, which makes the least direct gap 2.26 eV, as in HSE06. The band gap in HSE06 is 2.07 eV, and without phonons nothing is absorbed between the two.", "The transition across r²SCAN's least direct gap, at Γ, is forbidden or nearly so: its Kane energy 2|p|²/m is under 0.01 eV. The first transition at that point whose mean Kane energy is 1 eV or more lies 0.71 eV higher.", "Some polarisation reaches 1 per μm at 2.47 eV, and at 2.59 eV all of them do, a spread of 0.12 eV. By axis, it is first reached at 2.59 eV along a, 2.47 eV along b and 2.55 eV along c.", "Up to 9 eV, the mean ε₂, smoothed by 0.1 eV, has a peak of 7.7 at 4.8 eV.", "The mean index rises by 0.2115 from 656 to 486 nm, for an Abbe number of 7.1, which doesn't count, since the crystal absorbs at or near those wavelengths.", "Sunlight (AM1.5G) offers 13.1 mA/cm² above the band gap of 2.07 eV, of which a film 500 nm thick on a mirror, with no reflection at its front, absorbs 6.0 by direct transitions. With only the radiative loss of a perfect absorber with that gap, a film's efficiency would be 9.6%."]}, "run_times": {"this_property": ["HSE06 single point with band energies (28 atoms, 24 k-points, bands at 1 k-point): 35 s on 16 vCPUs (AMD EPYC).", "r²SCAN single point with independent-particle optics (28 atoms, 45 k-points, 303 bands, k·p interpolation between the k-points): 3.1 min on 4 vCPUs (AMD EPYC).", "r²SCAN single point with independent-particle optics (28 atoms, 45 k-points, 1 k-point for the optics, 123 empty bands): 45 s on 4 vCPUs (AMD EPYC).", "Together these used 25 vCPU-minutes."]}}